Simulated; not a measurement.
{"formula": "MgMn4Si8O22", "space_group": "P-1", "property": "relaxed structure and formation energy", "method": {"name": "r²SCAN+U (U = 1.7 eV on Mn)", "program": "dft", "known_error": "On oxides and halides with a U in our tests, it missed measured formation enthalpies by 0.03 eV per atom and volumes by 1% on average. Its competing phases and elements may have used any of our builds. Put on one zero, their energies agreed within 0.13 meV per atom in nine of ten, but about one magnetic run in fifty ended in another state."}, "notes": ["A learned potential took the relaxation's first steps, and DFT finished it. No distortion of lower symmetry was looked for, except any that an order of spins or orbitals brings, so the crystal may be unstable against one.", "The hull is built from a list of measured and predicted phases of these elements, in the same method. Most of those were relaxed by a learned potential and then loosely by DFT, which in a few left the potential's cell as it was.", "The energies of the metals with a U, and of O₂, F₂ and Cl₂, each have a shift that is fitted to measured formation enthalpies.", "A label such as Mn1 counts that element's sites, in the structure's order.", "The formation energy is relative to hcp Mg, Mn's fitted energy, diamond Si and O₂'s fitted energy.", "Its gap is called direct or indirect in the zone of the magnetic cell, which is twice as large as the crystal's primitive cell and folds its bands.", "In our tests on oxides, the gap in r²SCAN with a U missed measured ones by 0.5 eV on average, and was about as often too wide as too narrow.", "r²SCAN+U can choose the wrong magnetic order, or give one to a crystal that really has none."], "caution": "Some of these results are doubtful; see the notes after them.", "structure": {"cell": {"a": 7.275, "b": 7.315, "c": 9.246, "alpha": 90.67, "beta": 108.51, "gamma": 115.88}, "sites": [["Mg", "1a", 0, 0, 0], ["Mn", "2i", 0.2671, 0.8088, 0.2182], ["Mn", "2i", 0.3548, 0.1396, 0.8907], ["Si", "2i", 0.0758, 0.2906, 0.2961], ["Si", "2i", 0.1883, 0.4958, 0.8917], ["Si", "2i", 0.2402, 0.8783, 0.5562], ["Si", "2i", 0.4887, 0.3229, 0.2547], ["O", "2i", 0.0142, 0.2394, 0.4486], ["O", "2i", 0.0095, 0.471, 0.2325], ["O", "2i", 0.0613, 0.2769, 0.934], ["O", "2i", 0.0711, 0.9188, 0.8309], ["O", "2i", 0.2503, 0.94, 0.3955], ["O", "2i", 0.3311, 0.3809, 0.3152], ["O", "2i", 0.3329, 0.6922, 0.034], ["O", "2i", 0.3442, 0.1279, 0.1083], ["O", "2i", 0.3402, 0.7156, 0.6068], ["O", "2i", 0.3607, 0.4826, 0.8155], ["O", "2i", 0.3877, 0.0766, 0.7031]], "relaxed_in": "r²SCAN+U (U = 1.7 eV on Mn)", "before_relaxation": {"source": "a calculated one from the Materials Project", "space_group": "P-1", "cell": {"a": 7.335, "b": 7.483, "c": 9.465, "alpha": 91.44, "beta": 107.51, "gamma": 115.86}, "sites": [["Mg", "1a", 0, 0, 0], ["Mn", "2i", 0.2645, 0.8082, 0.2195], ["Mn", "2i", 0.3547, 0.1436, 0.8893], ["Si", "2i", 0.0689, 0.2922, 0.2881], ["Si", "2i", 0.1898, 0.4951, 0.8951], ["Si", "2i", 0.247, 0.8727, 0.5626], ["Si", "2i", 0.4832, 0.3214, 0.2491], ["O", "2i", 0.0056, 0.2468, 0.4384], ["O", "2i", 0.0065, 0.4702, 0.2233], ["O", "2i", 0.0612, 0.2732, 0.9286], ["O", "2i", 0.0733, 0.9172, 0.8342], ["O", "2i", 0.2497, 0.9261, 0.4018], ["O", "2i", 0.3243, 0.3792, 0.3086], ["O", "2i", 0.3309, 0.6853, 0.0386], ["O", "2i", 0.3416, 0.1283, 0.1057], ["O", "2i", 0.3519, 0.7175, 0.614], ["O", "2i", 0.3632, 0.4858, 0.8176], ["O", "2i", 0.3925, 0.0743, 0.7039]]}}, "values": {"formation_energy_eV_per_atom": -2.783, "energy_above_hull_meV_per_atom": 78, "band_gap_eV": 0.49, "gap_is_direct": false, "least_direct_gap_eV": 0.51, "density_g_per_cm3": 3.3, "volume_Å3_per_atom": 11.81, "magnetic_order": "antiferromagnetic", "kind_of_order_is_decided_in_this_method": true, "net_moment_μB_per_formula_unit": 0.0, "dimensions_of_bonding": 3, "is_polar": false, "nearest_neighbours_Å": {"Si–O": 1.57, "Mn–O": 1.88, "Mg–O": 1.96}, "neighbours": {"Mg": "6 O (2 at 1.96, 2 at 2.02 and 2 at 2.12 Å) [MgO₆ octahedron, angles 80 to 100°]", "Mn1": "6 O at 1.95 to 2.46 Å", "Mn2": "5 O (4 at 1.88 to 2.04 and 1 at 2.60 Å) [1 more O at 2.85 Å]", "Si1, Si2, Si3 and Si4": "4 O at 1.57 to 1.66 Å [SiO₄ tetrahedron, angles 103 to 118°]", "O1, O6 and O9": "2 Si at 1.60 to 1.65 Å (123 to 143° apart)", "O2 and O10": "2 Si at 1.65 to 1.66 Å (122 to 142° apart) and 1 Mn at 2.40 to 2.60 Å", "O3": "1 Si at 1.59 Å, 1 Mg at 2.02 Å and 1 Mn at 2.15 Å", "O4": "1 Si at 1.61 Å, 1 Mn at 1.88 Å and 1 Mg at 1.96 Å", "O5": "1 Si at 1.57 Å and 1 Mn at 1.95 Å (Si–O–Mn 133°)", "O7": "1 Si at 1.63 Å and 2 Mn at 1.92 and 2.17 Å", "O8": "1 Si at 1.65 Å, 2 Mn at 2.04 and 2.46 Å and 1 Mg at 2.12 Å", "O11": "1 Si at 1.66 Å and 2 Mn at 1.90 and 2.13 Å"}, "shortest_distances_of_other_pairs_Å": {"Mg–Mn": 2.85, "Si–Si": 2.87, "Mn–Si": 2.89, "Mn–Mn": 3.1, "Mg–Si": 3.19}, "lowest_mixture_of_other_formulas": [{"formula": "SiO2", "space_group": "P3_221", "share_of_atoms": 0.429, "formation_energy_eV_per_atom": -3.12, "structure_is_from": "the Materials Project"}, {"formula": "MgMnSi2O6", "space_group": "Pbca", "share_of_atoms": 0.286, "formation_energy_eV_per_atom": -2.944, "structure_is_from": "the Materials Project"}, {"formula": "Mn7SiO12", "space_group": "I4_1/acd", "share_of_atoms": 0.191, "formation_energy_eV_per_atom": -2.225}, {"formula": "MnSiO3", "space_group": "P-1", "share_of_atoms": 0.095, "formation_energy_eV_per_atom": -2.711, "structure_is_from": "the Materials Project"}], "energy_above_that_mixture_meV_per_atom": 78}, "notes_on_the_results": {"notes": ["Through its 6 O, Mg shares edges with 4 Mn, and corners with 6 Si. Through its 6 O, Mn1 shares edges with 1 Mg, 1 Mn and 1 Si, and corners with 1 Mn (Mn–O–Mn 122°) and 5 Si. Through its 5 O, Mn2 shares edges with 1 Mg and 1 Mn, and corners with 1 Mn (Mn–O–Mn 122°) and 6 Si. Through its 4 O, each Si shares an edge with 0 to 1 Mn, and corners with 0 to 1 Mg, 2 to 3 Mn and 2 to 3 Si (Si–O–Si 122 to 143°).", "No other structure of this formula was found to lie lower.", "Occupations of the d shells' natural orbitals, out of 1 for each spin, with U = 1.7 eV on Mn: Mn1, majority 1.00 × 3, 0.98, 0.92 and minority 0.12, 0.06, 0.04, 0.03, 0.02; Mn2, majority 1.00 × 3, 0.98, 0.55 and minority 0.23, 0.08, 0.07 × 2, 0.06.", "The electrons with a U may settle in several states, and this is the lowest that a search found in this cell."]}, "run_times": {"relaxation_and_ground_state": ["The learned potential PET-OMat, first guess at the structure, which DFT may not use (35 atoms): 14 s on 4 vCPUs (AMD EPYC).", "r²SCAN+U single point, 45 runs (spin-polarised): from 14 s (70 atoms, 8 k-points, light settings) to 2.3 min (70 atoms, 60 k-points) on 16 vCPUs (Intel Xeon), summing to 35 min.", "r²SCAN+U search for the lowest filling of the orbitals (35 atoms, 8 k-points, spin-polarised, light settings): 77 s on 4 vCPUs (Intel Xeon).", "r²SCAN+U search for the lowest filling of the orbitals (70 atoms, 4 k-points, spin-polarised, light settings): 32 s on 16 vCPUs (Intel Xeon).", "r²SCAN+U relaxation, 6 runs (spin-polarised): from 88 s to 3.5 min (both of those: 35 atoms, 48 k-points, 9 steps) on 16 vCPUs (Intel Xeon), summing to 14 min.", "r²SCAN+U single point with band energies, 2 runs (70 atoms, 60 k-points, spin-polarised): 3.1 min (bands at 38 k-points) and 4.3 min (bands at 104 k-points) on 16 vCPUs (Intel Xeon).", "Together these used 15 vCPU-hours."]}}